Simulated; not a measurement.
{"material": "amorphous Zn₀.₈Si₀.₂O₀.₈₇N₀.₂₂ on GaN", "family": "amorphous insulators on GaN and silicon carbide", "design": {"channel": "GaN", "host": "Zn", "guest": "Si", "share": 0.2, "nitrogen": 0.2}, "what": "one cell of amorphous Zn₀.₈Si₀.₂O₀.₈₇N₀.₂₂", "formula": "Zn52N14O57Si13", "method": "Quenched from the melt with the learned potential PET-MAD, which also gave the vibrations, and relaxed with its cell in r²SCAN (our DFT code). The gap with vibrations is from one snapshot, so its difference from the gap at rest is noisy. A gap is at Γ. It passes over one filled level for every 20 anions, and up to as many empty ones that are spread over fewer than ten atoms. The optical permittivity is from r²SCAN in VASP.", "check_against_measurements": {"summary": "Barriers for holes were compared with 18 photoemission values from three groups, mostly of simple oxides on GaN. A change of insulator within one group's values was 0.63 eV off, against 1.03 eV for predicting no change, but among the metal oxides alone it was hardly better than predicting no change. Barriers for electrons failed the same check (1.6 eV off, no better than no change), and oxynitrides, the interface's own dipole and the other properties are unchecked.", "properties": {"barrier for holes": {"bar": "missed, with an error in a change of 0.63 eV, where 0.5 was allowed and predicting no change gives 1.03", "least_change_taken_as_resolved": "0.65 eV"}}, "failed": {"barrier for electrons": "an error in a change of 1.63 eV, against a bar of 0.50 and 1.60 for predicting no change"}}, "known_limit": "Against 12 measured cases on GaN and SiC, ten of this method's conduction edges were within about 0.8 eV, as often high as low. MgO's was about 3 eV too low, and that of an oxide of Al and Ti 1.5 eV too high. So a change in the barrier for electrons between insulators was no better than predicting none.", "caveats": ["By our own rule, a cell is partly crystallised if its cations' strongest Bragg peak is over half a perfect crystal's. Glassy ones have 0.15 to 0.4 of it, and some lie between.", "The hybrid's gaps of these glasses can miss those of real films by about 2 eV either way. Silica's is 9.9 eV against a measured 8.9 (Afanas'ev and Stesmans, 2000), and MgO's barriers on GaN are 2.3 eV for holes and 0.1 for electrons, against a measured 1.2 and 2.8 (Supardan and colleagues, 2019)."], "quench_ps": 15.3, "partly_crystallised": false, "density_g_cm3": 4.114, "optical_permittivity_zz": 3.465, "gap_ev": {"r2scan": 1.656, "hse06": 2.686, "dielectric_dependent_pbe0": 3.738, "dielectric_dependent_pbe0_with_vibrations": 3.505}, "cations": {"Si": {"anions_around": 4.0, "median_bond_angstrom": 1.654}, "Zn": {"anions_around": 3.538, "median_bond_angstrom": 1.961}}, "largest_force_left_ev_angstrom": 0.055, "structure_from_learned_potential": {"lattice_angstrom": [[12.527, 0.0, 0.0], [0.0, 12.527, 0.0], [0.0, 0.0, 12.527]], "sites_fractional": [["O", 0.1791, 0.0181, 0.1819], ["O", 0.3025, 0.8697, 0.0907], ["Zn", 0.6313, 0.0504, 0.7374], ["O", 0.2116, 0.671, 0.7192], ["O", 0.9549, 0.3163, 0.8216], ["Zn", 0.638, 0.2859, 0.3754], ["O", 0.6064, 0.6385, 0.4657], ["Zn", 0.7043, 0.2279, 0.888], ["Zn", 0.2414, 0.5704, 0.2119], ["O", 0.6877, 0.0857, 0.5936], ["N", 0.6783, 0.0447, 0.2523], ["Zn", 0.0716, 0.5788, 0.0392], ["Si", 0.9021, 0.1421, 0.1039], ["Zn", 0.2493, 0.3476, 0.2359], ["N", 0.6226, 0.2923, 0.2243], ["O", 0.7569, 0.8628, 0.3799], ["Zn", 0.2231, 0.5184, 0.7096], ["Zn", 0.8922, 0.8168, 0.3485], ["N", 0.0734, 0.8755, 0.0662], ["Zn", 0.2465, 0.4402, 0.4577], ["N", 0.3938, 0.2678, 0.92], ["O", 0.8441, 0.2138, 0.666], ["Zn", 0.4487, 0.2154, 0.7729], ["O", 0.4048, 0.8638, 0.6248], ["Zn", 0.034, 0.2005, 0.8765], ["N", 0.1946, 0.4629, 0.3173], ["O", 0.9332, 0.0968, 0.2242], ["N", 0.7179, 0.285, 0.5055], ["O", 0.507, 0.8674, 0.2353], ["Zn", 0.5003, 0.3684, 0.9746], ["O", 0.5747, 0.6452, 0.0881], ["Zn", 0.355, 0.7446, 0.7088], ["O", 0.5067, 0.1928, 0.4248], ["Si", 0.45, 0.5953, 0.0928], ["O", 0.5371, 0.9375, 0.4759], ["O", 0.3041, 0.1375, 0.3831], ["Si", 0.1741, 0.7324, 0.8294], ["Zn", 0.3577, 0.0009, 0.688], ["Zn", 0.2243, 0.2842, 0.6037], ["Zn", 0.3006, 0.0222, 0.2926], ["O", 0.4817, 0.0899, 0.6848], ["Zn", 0.368, 0.2004, 0.0547], ["O", 0.1981, 0.4846, 0.0754], ["Zn", 0.4776, 0.5901, 0.8471], ["Si", 0.8622, 0.3267, 0.7338], ["O", 0.1677, 0.275, 0.907], ["Zn", 0.6347, 0.894, 0.9242], ["Si", 0.0399, 0.7698, 0.1477], ["Zn", 0.1511, 0.1413, 0.0727], ["O", 0.723, 0.0865, 0.8553], ["Zn", 0.4407, 0.9581, 0.1169], ["O", 0.501, 0.876, 0.0004], ["Zn", 0.864, 0.0231, 0.8685], ["Zn", 0.376, 0.7845, 0.9699], ["Si", 0.1946, 0.9374, 0.0738], ["O", 0.3375, 0.3117, 0.4948], ["Si", 0.8355, 0.59, 0.332], ["O", 0.9817, 0.449, 0.0237], ["O", 0.4659, 0.4625, 0.0938], ["O", 0.1458, 0.6412, 0.9165], ["Zn", 0.3772, 0.7733, 0.2567], ["Zn", 0.7954, 0.7447, 0.1194], ["O", 0.6497, 0.4864, 0.6697], ["O", 0.1172, 0.6695, 0.1627], ["O", 0.3909, 0.3097, 0.2905], ["N", 0.7564, 0.432, 0.0857], ["Zn", 0.8925, 0.4607, 0.1485], ["Zn", 0.7372, 0.9887, 0.1262], ["Zn", 0.7624, 0.8204, 0.7465], ["Si", 0.6352, 0.4127, 0.7743], ["O", 0.5692, 0.3069, 0.7276], ["O", 0.5808, 0.5285, 0.2762], ["Zn", 0.1597, 0.8371, 0.3325], ["Zn", 0.7998, 0.082, 0.3343], ["O", 0.8724, 0.6761, 0.4188], ["Zn", 0.6163, 0.9261, 0.3386], ["O", 0.4675, 0.6429, 0.7095], ["Zn", 0.1515, 0.9576, 0.8424], ["N", 0.3999, 0.6312, 0.9696], ["Zn", 0.0314, 0.4253, 0.5949], ["Zn", 0.6037, 0.6315, 0.6327], ["O", 0.2144, 0.0085, 0.7145], ["N", 0.3756, 0.6389, 0.1955], ["O", 0.278, 0.4433, 0.8358], ["O", 0.2809, 0.8088, 0.8487], ["Zn", 0.5661, 0.8506, 0.6265], ["Zn", 0.8221, 0.398, 0.4957], ["Si", 0.7736, 0.1756, 0.56], ["Zn", 0.3915, 0.8842, 0.4705], ["O", 0.5704, 0.4674, 0.8716], ["O", 0.202, 0.0247, 0.9767], ["O", 0.2964, 0.2535, 0.7361], ["Zn", 0.5977, 0.3582, 0.5791], ["Zn", 0.6697, 0.5419, 0.149], ["O", 0.6275, 0.2715, 0.0131], ["O", 0.8105, 0.2319, 0.1163], ["Si", 0.3842, 0.2362, 0.3997], ["O", 0.5579, 0.4264, 0.449], ["Zn", 0.5732, 0.7916, 0.1212], ["N", 0.1766, 0.4375, 0.594], ["O", 0.8892, 0.4185, 0.6443], ["Zn", 0.5026, 0.3985, 0.2335], ["Zn", 0.5653, 0.1457, 0.2158], ["O", 0.7741, 0.6432, 0.2298], ["O", 0.7095, 0.8517, 0.0623], ["O", 0.9377, 0.7239, 0.0756], ["N", 0.0213, 0.8328, 0.2734], ["O", 0.7533, 0.5051, 0.3941], ["Zn", 0.8442, 0.4124, 0.9447], ["N", 0.7571, 0.3619, 0.8189], ["Zn", 0.5405, 0.0836, 0.5291], ["O", 0.9327, 0.5188, 0.2814], ["Zn", 0.9718, 0.8317, 0.9405], ["Zn", 0.2737, 0.5462, 0.9564], ["N", 0.6931, 0.7599, 0.6304], ["O", 0.0115, 0.0614, 0.8174], ["Zn", 0.1228, 0.3602, 0.0305], ["Zn", 0.9884, 0.2147, 0.4857], ["Zn", 0.0512, 0.4437, 0.3484], ["N", 0.2995, 0.8729, 0.3515], ["O", 0.2307, 0.2596, 0.1171], ["O", 0.6166, 0.9027, 0.7772], ["O", 0.4267, 0.1028, 0.1572], ["O", 0.8612, 0.1268, 0.4698], ["O", 0.0767, 0.8184, 0.825], ["O", 0.9693, 0.3634, 0.4488], ["O", 0.0065, 0.1917, 0.0431], ["Zn", 0.0213, 0.9751, 0.2031], ["Si", 0.6158, 0.53, 0.3993], ["O", 0.8564, 0.0404, 0.0368], ["Zn", 0.7308, 0.752, 0.485], ["Si", 0.7021, 0.3091, 0.1159], ["Si", 0.2808, 0.3122, 0.8516], ["O", 0.8438, 0.8682, 0.8625], ["Zn", 0.093, 0.0927, 0.6855], ["O", 0.1, 0.1922, 0.5784]]}, "structure_after_r2scan": {"lattice_angstrom": [[12.379, 0.02, -0.006], [0.02, 12.845, -0.106], [-0.006, -0.106, 12.37]], "sites_fractional": [["O", 0.1739, 0.0182, 0.1865], ["O", 0.3009, 0.8723, 0.0965], ["Zn", 0.6364, 0.0525, 0.7374], ["O", 0.2081, 0.6707, 0.7169], ["O", 0.9553, 0.3145, 0.8266], ["Zn", 0.6408, 0.2848, 0.3733], ["O", 0.6003, 0.6314, 0.4671], ["Zn", 0.7061, 0.2338, 0.8825], ["Zn", 0.2432, 0.5742, 0.2141], ["O", 0.6905, 0.0907, 0.5914], ["N", 0.6804, 0.0447, 0.256], ["Zn", 0.0728, 0.5781, 0.0411], ["Si", 0.9022, 0.1385, 0.1008], ["Zn", 0.2515, 0.3536, 0.2299], ["N", 0.6258, 0.2896, 0.2218], ["O", 0.7378, 0.8405, 0.3668], ["Zn", 0.2278, 0.5224, 0.7084], ["Zn", 0.8809, 0.8119, 0.3468], ["N", 0.0719, 0.8731, 0.068], ["Zn", 0.2577, 0.4386, 0.4564], ["N", 0.395, 0.2743, 0.9175], ["O", 0.8492, 0.218, 0.6646], ["Zn", 0.4514, 0.2175, 0.7726], ["O", 0.4046, 0.863, 0.6314], ["Zn", 0.0355, 0.1983, 0.8767], ["N", 0.2021, 0.4666, 0.317], ["O", 0.9338, 0.1011, 0.2249], ["N", 0.7194, 0.286, 0.5055], ["O", 0.4998, 0.8745, 0.236], ["Zn", 0.5, 0.3754, 0.9722], ["O", 0.579, 0.647, 0.0922], ["Zn", 0.3537, 0.7448, 0.7102], ["O", 0.5086, 0.1892, 0.4189], ["Si", 0.4524, 0.5982, 0.0962], ["O", 0.5336, 0.9413, 0.4811], ["O", 0.3015, 0.1406, 0.3765], ["Si", 0.1708, 0.7306, 0.8301], ["Zn", 0.3627, 0.0003, 0.6946], ["Zn", 0.2275, 0.2875, 0.5998], ["Zn", 0.2846, 0.0146, 0.31], ["O", 0.4837, 0.0916, 0.6871], ["Zn", 0.373, 0.2049, 0.0508], ["O", 0.2015, 0.4864, 0.0764], ["Zn", 0.4761, 0.5899, 0.8459], ["Si", 0.8651, 0.3284, 0.7345], ["O", 0.1666, 0.2797, 0.9024], ["Zn", 0.6324, 0.8867, 0.925], ["Si", 0.0355, 0.7705, 0.148], ["Zn", 0.1539, 0.1397, 0.0804], ["O", 0.7313, 0.0968, 0.8506], ["Zn", 0.439, 0.962, 0.1139], ["O", 0.4987, 0.8706, 0.0006], ["Zn", 0.8658, 0.0231, 0.8667], ["Zn", 0.3707, 0.7801, 0.9775], ["Si", 0.1915, 0.9377, 0.0772], ["O", 0.3433, 0.3101, 0.4912], ["Si", 0.8378, 0.5871, 0.3362], ["O", 0.9853, 0.4499, 0.0264], ["O", 0.4678, 0.4682, 0.0954], ["O", 0.1436, 0.6406, 0.9162], ["Zn", 0.3701, 0.7801, 0.2565], ["Zn", 0.7878, 0.7404, 0.1277], ["O", 0.6493, 0.4874, 0.6673], ["O", 0.1113, 0.6708, 0.1661], ["O", 0.3931, 0.3054, 0.2838], ["N", 0.7607, 0.426, 0.0863], ["Zn", 0.8947, 0.4598, 0.1538], ["Zn", 0.7396, 0.9821, 0.1299], ["Zn", 0.7624, 0.8209, 0.744], ["Si", 0.6358, 0.4164, 0.7728], ["O", 0.5668, 0.3137, 0.726], ["O", 0.583, 0.5234, 0.274], ["Zn", 0.1481, 0.8356, 0.3422], ["Zn", 0.8025, 0.094, 0.3312], ["O", 0.8705, 0.6756, 0.4221], ["Zn", 0.6122, 0.931, 0.34], ["O", 0.4595, 0.6371, 0.7059], ["Zn", 0.1453, 0.9548, 0.8428], ["N", 0.4005, 0.6314, 0.9718], ["Zn", 0.0361, 0.4262, 0.5959], ["Zn", 0.6006, 0.6293, 0.6345], ["O", 0.2164, 0.0027, 0.7163], ["N", 0.3766, 0.6456, 0.1985], ["O", 0.2789, 0.4432, 0.8336], ["O", 0.2792, 0.8036, 0.8517], ["Zn", 0.5657, 0.8527, 0.6282], ["Zn", 0.824, 0.3969, 0.4954], ["Si", 0.7762, 0.1793, 0.5591], ["Zn", 0.3885, 0.8839, 0.4766], ["O", 0.5722, 0.4723, 0.8719], ["O", 0.1994, 0.0213, 0.9796], ["O", 0.2971, 0.2538, 0.7327], ["Zn", 0.5945, 0.3578, 0.5768], ["Zn", 0.6706, 0.5363, 0.144], ["O", 0.6251, 0.2764, 0.0076], ["O", 0.8088, 0.2259, 0.1056], ["Si", 0.3859, 0.2343, 0.3931], ["O", 0.5572, 0.4231, 0.4455], ["Zn", 0.5677, 0.7916, 0.1259], ["N", 0.1827, 0.4377, 0.5926], ["O", 0.894, 0.418, 0.6464], ["Zn", 0.5056, 0.395, 0.2304], ["Zn", 0.5694, 0.1452, 0.2126], ["O", 0.7782, 0.6328, 0.229], ["O", 0.7079, 0.8482, 0.066], ["O", 0.9315, 0.7284, 0.0742], ["N", 0.0118, 0.8352, 0.2743], ["O", 0.7545, 0.5044, 0.3979], ["Zn", 0.8494, 0.4088, 0.9455], ["N", 0.7577, 0.3654, 0.8167], ["Zn", 0.5406, 0.0868, 0.5283], ["O", 0.9374, 0.5165, 0.2886], ["Zn", 0.9661, 0.8311, 0.943], ["Zn", 0.2746, 0.5466, 0.9554], ["N", 0.6879, 0.757, 0.6315], ["O", 0.0143, 0.062, 0.8142], ["Zn", 0.1266, 0.3633, 0.0287], ["Zn", 0.9924, 0.2193, 0.4867], ["Zn", 0.0587, 0.4441, 0.3529], ["N", 0.2898, 0.8715, 0.3606], ["O", 0.2296, 0.2614, 0.1135], ["O", 0.6196, 0.9097, 0.7775], ["O", 0.4368, 0.1056, 0.1411], ["O", 0.8655, 0.1314, 0.4683], ["O", 0.0734, 0.8161, 0.8258], ["O", 0.9732, 0.3623, 0.4479], ["O", 0.0083, 0.1851, 0.0411], ["Zn", 0.0137, 0.9737, 0.2038], ["Si", 0.615, 0.5255, 0.3992], ["O", 0.8594, 0.0335, 0.0387], ["Zn", 0.7203, 0.7435, 0.4823], ["Si", 0.7036, 0.3069, 0.1113], ["Si", 0.2811, 0.3153, 0.8482], ["O", 0.8415, 0.8722, 0.8608], ["Zn", 0.1036, 0.0949, 0.6842], ["O", 0.1063, 0.1912, 0.5767]]}, "run_times": ["r²SCAN and HSE06 on the channel's crystal in our DFT code (4 atoms): 11 s on 16 vCPUs (Intel Xeon).", "melt, quench and vibrations of the glass with PET-MAD, 6 runs (136 atoms): 2,108 to 3,114 s each on 4 vCPUs (AMD EPYC, Intel Xeon).", "r²SCAN relaxation of the glass in our DFT code, 6 runs (136 atoms): 397 to 1,046 s each on 16 vCPUs (AMD EPYC, Intel Xeon).", "levels of the glass in our DFT code, once with HSE06 and twice with dielectric-dependent PBE0, 6 runs (136 atoms): 532 to 1,501 s each on 16 vCPUs (AMD EPYC, Intel Xeon).", "melt and quench of the insulator on the channel with PET-MAD, 10 runs (323 atoms): 772 to 1,917 s each on 16 vCPUs (AMD EPYC, Intel Xeon).", "r²SCAN relaxation of the stack in our DFT code, 10 runs (413 atoms): 379 to 1,086 s each on 16 vCPUs (AMD EPYC, Intel Xeon)."]}